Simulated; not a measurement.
{"step": "MoO2Br2* + SiI3* → MoO2Br* + SiBrI3*", "face": "Mo₃Si(110)", "about": "Part of a network of reactions for the thermal atomic layer deposition of Mo3Si on itself. The slab was cut from the crystal at rev-vdW-DF2's lattice (a = 4.891 Å), and is 6.7 Å thick, with its lowest 44% of atoms held and Si outermost. In rev-vdW-DF2 it had the lowest surface energy of 15 endings of 5 low-index faces that aren't polar, each in its smallest cell, at chemical potentials midway between those of the film's equilibria with its two neighbouring solids. In rev-vdW-DF2's tests of this slab with Cl, CO and an adatom, a finer k-mesh than the energies' moved an energy of adsorption by up to 0.008 eV (0.5%), a wider cell (where the site was the same) by 0.005 eV (0.3%), and more held layers by 0.05 eV (3.1%), where the percentages are of those energies' mean size.", "method": "Plane-wave PAW DFT in our DFT code. rev-vdW-DF2 made the structures and vibrations, from starts that learned potentials proposed, and r²SCAN+rVV10, optB88-vdW and RPBE are single points on those structures. optB88-vdW is close kin to rev-vdW-DF2, so their agreement shows little, and RPBE has no dispersion, so it binds large fragments too weakly. A star marks what is adsorbed. Each fragment is alone in its cell on a clean face, where a film that grows is crowded and rough. Energies are electronic, with no zero-point energy unless they say so. The slab is Mo48Si24, with its lowest 32 atoms held, in a cell of 1.35 nm² by 25 Å, with a dipole correction. Its k-mesh is 2×2 shifted for structures and 3×3 shifted for energies, which are extrapolated from a Gaussian smearing of 0.2 eV. Each energy had a search for lower electronic states. rev-vdW-DF2's also tested for a magnet, and the other methods have spin only where it found one. Wavenumbers are with the slab held still, so by the reduced mass the stretch of a bond to one of its atoms is too low, by up to about half where that atom is much the lighter. Reactants and products are each at their lowest found, and apart, from runs that aren't among those timed here. For a metal complex that any cycle doses, a whole silane, H2, O2, O3 and N2O, that is only among the forms in which it lands from the gas. Atoms count as bonded within 1.22 times the sum of their covalent radii plus 0.1 Å, and hollows of different stacking aren't told apart.", "search": "The learned potential PET-MAD began 18 scans and 40 guesses with the bonds half made, and refined the lowest, which it also tried at 24 other places. Another learned potential climbed from 32 copies of the lowest tops. DFT tried 2 of the lowest paths, and a lower one may exist. Moves between sites and conformers are taken to be faster than the step. One calculator jumped between all these structures, which is the likely cause of any warning on its trajectory's energy.", "known_errors": ["Against 15 barriers of small molecules on Ru, Rh, Ir and NiAl, derived from measurements (three are those of functionals that match molecular beams, one of them RPBE), the mean absolute error was 0.41 eV (46% of the mean size) in rev-vdW-DF2, 0.50 (55%) in r²SCAN+rVV10, 0.35 (39%) in optB88-vdW and 0.16 (18%) in RPBE. On average rev-vdW-DF2 put the 7 from the gas 0.56 eV (77%) too low, the 5 splittings on the surface 0.29 eV (31%) too low and the 3 recombinations 0.28 eV (22%) too high. In rev-vdW-DF2, 29 differences between them of over 0.2 eV (0.87 on average) were 58% off, and 86% had the right sign. So rev-vdW-DF2 missed our pass mark (0.2 eV and 25%, with differences under 50% off and 85% right in sign). RPBE met it. Trends between faces are barely tested. No measured case had a halogen, a precursor or a large ligand, or was on Mo or a silicide.", "In all 26 whole reactions that were checked against tabulated enthalpies (of metal halides, carbonyls and RuO₄), all four methods put the way from the gaseous precursor to the film too far uphill, by a mean 1.6 to 1.9 eV a molecule (47% to 57% of the mean size). Their spread doesn't show this error, and how it's shared among the steps is unknown.", "A random 162 steps were searched again on PET-MAD alone, about three times as hard and from another seed. In rev-vdW-DF2 its top was over 0.1 eV lower (about 14% of a typical barrier) in 24, and that much higher in 11. Only 10 of the lower ones were converged saddles that lead to the products, and those were at most 0.5 eV lower.", "As a test of the program alone, VASP made r²SCAN+rVV10 single points on the same structures for 1099 steps of smaller fragments without spin. Its barriers differed from our DFT code's by a mean 0.004 eV (0.6% of their mean size), and by at most 0.03."], "outcome": "On the lowest proposed path DFT couldn't converge this step's saddle, so the barrier is only an estimate, which may be too high or too low. The top is no stationary point: DFT relaxed it with its reacting coordinates held where PET-MAD's path was highest, and with springs on any other bond within the adsorbate that was about to part. ", "reaction_energy_eV": {"rev-vdW-DF2": 0.43, "r²SCAN+rVV10": 0.44, "optB88-vdW": 0.44, "RPBE": 0.2, "range": "0.24 eV, 64% of their mean size (0.01 eV without RPBE)", "signs": "agree"}, "in_rev-vdW-DF2": {"apart": {"MoO2Br2*": "Mo to 3 Mo and 3 Si; Br to 1 Mo (×2); O to 1 Mo and 1 Si (×2)", "SiI3*": "Si to 1 Mo; I to 1 Mo (×2)", "MoO2Br*": "Mo to 3 Mo and 2 Si; Br to 1 Mo and 1 Si; O to 1 Si; O to 1 Mo and 1 Si", "SiBrI3*": "Si to 1 Si; I to 1 Mo (×3)"}, "at_the_top": {"bonds_to_the_slab_Å": {"Mo1–Si(s)": [2.49], "Mo1–Mo(s)": [2.75, 2.99], "Br2–Mo(s)": [2.68], "O4–Mo(s)": [2.09], "O5–Si(s)": [1.74], "O5–Mo(s)": [2.2], "I6–Mo(s)": [2.94], "Si7–Si(s)": [2.46], "I9–Mo(s)": [2.85]}, "own_bonds_Å": {"Mo1–Br3": 2.44, "Mo1–O4": 1.78, "Mo1–O5": 1.97, "Br2–Si7": 2.62, "I6–Si7": 2.62, "Si7–I8": 2.51, "Si7–I9": 2.76}, "bader_charge_e": -1.88, "bader_charges_e": {"Mo1": 1.43, "Br2": -0.49, "Br3": -0.45, "O4": -0.9, "O5": -1.29, "I6": -0.32, "Si7": 0.85, "I8": -0.38, "I9": -0.32}, "work_function_eV": {"clean": 4.7, "with_it": 5.1}, "d_band_centre_of_the_bonded_atoms_when_clean_eV": -0.28, "largest_move_of_a_slab_atom_Å": 0.19, "wavenumbers_cm-1": "8 20 34 39 41 51 67 75 83 88 90 94 106 116 127 138 146 177 208 271 286 319 358 382 449 562 741", "structure_Å": "Mo1 0.00 0.00 1.84; Br2 -3.18 0.79 2.08; Br3 -0.30 0.71 4.16; O4 0.94 -1.49 1.60; O5 1.44 1.17 1.18; I6 -3.70 4.50 2.46; Si7 -5.23 2.37 2.48; I8 -5.57 1.59 4.85; I9 -7.57 3.84 2.30; Mo(s) 0.89 -1.66 -0.49; Mo(s) 0.05 1.45 -0.50; Si(s) -1.53 -0.71 0.00; Mo(s) -3.11 1.24 -0.57; Si(s) 2.61 0.65 0.00; Mo(s) -3.89 4.34 -0.48; Si(s) -5.47 2.13 0.05; Mo(s) -7.12 4.08 -0.51"}}, "run_times": ["a search for a fragment's poses with the learned potential PET-MAD (77 atoms): 1,383 s on 16 vCPUs (AMD EPYC).", "a search for a step's saddles with the learned potential PET-MAD (81 atoms): 2,384 s on 16 vCPUs (AMD EPYC).", "rev-vdW-DF2 search for a saddle and its ends in our DFT code, with the learned potential PET-MAD choosing the steps, 2 runs (81 atoms): 743 to 2,537 s each on 16 vCPUs (AMD EPYC).", "rev-vdW-DF2 relaxation of a slab in our DFT code (72 atoms): 31 s on 16 vCPUs (AMD EPYC).", "rev-vdW-DF2 single point on a slab in our DFT code, with a search for lower electronic states, 3 runs (72 to 81 atoms): 15 to 455 s each on 16 vCPUs (AMD EPYC, Intel Xeon).", "r²SCAN+rVV10 single point on a slab in our DFT code, with a search for lower electronic states, 2 runs (72 to 81 atoms): 108 to 152 s each on 16 vCPUs (AMD EPYC).", "optB88-vdW single point on a slab in our DFT code, with a search for lower electronic states, 2 runs (72 to 81 atoms): 43 to 74 s each on 16 vCPUs (AMD EPYC).", "RPBE single point on a slab in our DFT code, with a search for lower electronic states, 2 runs (72 to 81 atoms): 35 to 41 s each on 16 vCPUs (AMD EPYC).", "searches for saddles and their ends with a learned potential, and not DFT (81 atoms): 8 s on one shared H100.", "rev-vdW-DF2 force constants of an adsorbate by finite differences in our DFT code, 2 runs (81 atoms): 806 to 1,010 s each on 16 vCPUs (Intel Xeon)."]}